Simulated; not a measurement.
{"formula": "Ba6N2Te3", "space_group": "R-3c", "property": "electric field gradients and quadrupole couplings", "method": {"name": "r²SCAN+rVV10", "program": "dft", "known_error": "In our tests on 74 crystals, 83 quadrupole couplings of various elements lay typically 10% from the measured ones, and within 25% four times in five, though small ones can be far off."}, "notes": ["The gradients are for atoms at rest. Vzz is the tensor's principal value of largest size. A coupling is the size of eQVzz/h, for the isotope's tabulated quadrupole moment Q (Stone, IAEA, INDC(NDS)-0833, 2021). A site's number counts its element's sites in the structure's order.", "Spin–orbit coupling is left out, which can move the gradients at and beside Te. In our tests it moved some heavy elements' by next to nothing, and Bi's in Bi₂Se₃ by over half.", "The remaining notes are on the crystal's structure and ground state.", "The gap in r²SCAN+rVV10 is typically 20 to 30% too narrow, by our tests."], "values": {"sites": {"Ba": {"Vzz_1e21_V_per_m2": 9.93, "asymmetry": 0.71, "isotope": "137Ba", "quadrupole_coupling_size_MHz": 56.7, "highest_NQR_line_MHz": 30.6}, "N1": {"Vzz_1e21_V_per_m2": -1.96, "asymmetry": 0.0, "Vzz_axis": "along c", "isotope": "14N", "quadrupole_coupling_size_MHz": 0.969, "highest_NQR_line_MHz": 0.727}, "N2": {"Vzz_1e21_V_per_m2": -1.41, "asymmetry": 0.0, "Vzz_axis": "along c", "isotope": "14N", "quadrupole_coupling_size_MHz": 0.697, "highest_NQR_line_MHz": 0.523}, "Te": {"Vzz_1e21_V_per_m2": -4.41, "asymmetry": 0.44}}}, "structure": {"cell": {"a": 13.337, "c": 14.47}, "sites": [["Ba", "36f", 0.0311, 0.1681, 0.3788], ["N", "6a", 0, 0, 0.25], ["N", "6b", 0, 0, 0], ["Te", "18e", 0.3894, 0, 0.25]], "relaxed_in": "r²SCAN+rVV10", "starting_structure": "a guess, made by putting other elements into another crystal's structure, and relaxing or resizing it with learned potentials"}, "ground_state": {"method": "r²SCAN+rVV10", "program": "dft", "energy_above_hull_meV_per_atom": 0, "magnetic_order": "none"}, "notes_on_the_results": {"notes": ["By Löwdin's projections, N1's p orbital along the axis of Vzz holds 1.42 electrons, and the two across it 1.37 each on average; N2's p orbital along the axis of Vzz holds 1.40 electrons, and the two across it 1.36 each on average. These counts move charge from anions to cations, so they compare only between sites with like neighbours, and to about 0.03 electron. In our tests an imbalance of under 0.2 electron followed the gradient poorly."]}, "run_times": {"this_property": ["r²SCAN+rVV10 single point with electric field gradients (22 atoms, 54 k-points): 19 s on 16 vCPUs (AMD EPYC).", "r²SCAN+rVV10 single point (22 atoms, 54 k-points): 20 s on 16 vCPUs (AMD EPYC).", "Together these used 10 vCPU-minutes."]}}